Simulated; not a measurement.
{"formula": "Li4ZrIrO6", "space_group": "C2", "property": "magnetic ground state among collinear orders", "method": {"name": "r²SCAN", "program": "The DFT code, and the DFT code for spin–orbit coupling, in r²SCAN's locally collinear form", "known_error": "On insulators without a U in our tests, it told rightly whether a magnet has a net moment or is an antiferromagnet in 124 of 135, missed measured ordered moments by 0.4 μB on average, and gave an order to 9 of 22 that really have none. Its competing phases and elements may have used any of our builds. Put on one zero, their energies agreed within 0.13 meV per atom in nine of ten, but about one magnetic run in fifty ended in another state."}, "notes": ["The moments are spins alone, and a site's is that within a sphere whose radius is about 0.4 of its atom's shortest bond. That holds only a third to three quarters of a 4d or 5d ion's spin.", "A label such as O1 counts that element's sites, in the structure's order.", "The values with spin–orbit coupling rest on a further run, with no atom moved and the spins started along c. All the others leave it out.", "The magnetic orders were compared without spin–orbit coupling, which is strong on Ir, and can change which is lowest."], "caution": "Some of these results are doubtful; see the notes after them.", "values": {"magnetic_order": "antiferromagnetic", "kind_of_order_is_decided_in_this_method": true, "net_moment_μB_per_formula_unit": 0.0, "site_moments_μB": {"Ir": [0.47, -0.47], "O1": [0.08, -0.08], "O2": [0.03, -0.03]}, "with_spin_orbit": {"sizes_of_spin_moments_μB": {"Ir": 0.05}}, "without_it_on_the_same_k_points": {"sizes_of_spin_moments_μB": {"Ir": 0.48}}, "list_of_orders": [{"order": "the ground state's order (spins opposed in half of the Ir–Ir pairs at 5.16 Å and all at 5.20 Å)", "energy_meV_per_magnetic_atom": -2.7}, {"order": "spins opposed in none of the Ir–Ir pairs at 5.16 Å and half at 5.20 Å", "energy_meV_per_magnetic_atom": -1.7}, {"order": "spins opposed in half of the Ir–Ir pairs at 5.16 Å and half at 5.20 Å", "energy_meV_per_magnetic_atom": -1.7}, {"order": "spins opposed in all of the Ir–Ir pairs at 5.16 Å and half at 5.20 Å", "energy_meV_per_magnetic_atom": -0.9}, {"order": "parallel spins", "energy_meV_per_magnetic_atom": 0}]}, "structure": {"cell": {"a": 5.198, "b": 8.916, "c": 5.207, "beta": 108.63}, "sites": [["Li", "2a", 0, 0, 0], ["Li", "2a", 0, 0.311, 0], ["Li", "2a", 0, 0.6787, 0], ["Li", "2b", 0, 0.1583, 0.5], ["Zr", "2b", 0, 0.4998, 0.5], ["Ir", "2b", 0, 0.8216, 0.5], ["O", "4c", 0.2444, 0.8259, 0.2697], ["O", "4c", 0.2429, 0.9813, 0.7363], ["O", "4c", 0.2429, 0.6624, 0.7517]], "relaxed_in": "r²SCAN", "starting_structure": "a calculated one from the Open Quantum Materials Database"}, "ground_state": {"method": "r²SCAN", "program": "The DFT code, and the DFT code for spin–orbit coupling, in r²SCAN's locally collinear form", "energy_above_hull_meV_per_atom": 39}, "notes_on_the_results": {"notes": ["By their coarse meshes of k-points, the list's energies can be several meV off.", "Spins are opposed in half of the Ir–Ir pairs at 5.16 Å and in all at 5.20 Å. The spins form alternating (1 1 −1) layers, 3.8 Å apart.", "This is the lowest state found from 11 collinear starts. The list's distances and energies, per Ir, are from rougher runs with fewer k-points, on the structure relaxed from parallel spins. With the full k-points, and relaxed only where that promised a gain, this state lies 2.8 meV per Ir below parallel spins. Relaxing this order promised next to no gain, so its structure is the one to which the parallel start relaxed. The list leaves out further states, from +1.1 up.", "Without a U, the gap in r²SCAN of a compound with moments on an open d shell can be several times too narrow.", "The two runs' gaps are 0.52 eV with the coupling and 0.22 eV without it, and the gap that is given adds that change to the ground state's own. The spins' common axis was held where it started, and another may be lower in energy.", "With spin–orbit coupling, Ir's spin density can point many ways within each atom, and r²SCAN has no unique form for that. The run with it takes the locally collinear form, which follows the spin's direction at each point. The gap and Ir's spin can depend strongly on that choice, and on the code. The projected form, which is the DFT code's default and takes only the spin along one axis, tends to give narrower gaps, and the multicollinear form wider ones. None is known to be the most accurate.", "The integral of the spin density's size, whatever its direction, is 1.05 μB per formula unit with the coupling and 1.06 without it."]}}